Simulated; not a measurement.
{"material": "amorphous SiO₂/largely crystalline HfO₂ with an oxide layer of 75% Nb and 25% B", "family": "dipole layers between amorphous silica and largely crystalline hafnia", "design": {"dopant": "Nb", "codopant": "B", "share": 25}, "added_cations_1e14_per_cm2": {"B": 1.81, "Nb": 5.44}, "method": "Learned potentials made this structure. NEP89 quenched the two films, and PET-MAD relaxed them, and then, with every mass set to 25 u, melted the middle of the stack at 5000 K, held it at 3200 K for 4.5 ps, cooled it to 1400 K in 9 ps and then to 100 K, and relaxed it. r²SCAN at 500 eV (PAW, Γ point, dipole correction) then relaxed it for up to 12 steps, towards 0.12 eV/Å. Atoms tagged 0 stayed where the potentials put them, and those tagged 2 moved as one body. The undoped stacks' and crystalline oxides' values were calculated beforehand in the DFT code, with the same PAW files. A threshold shift is the vacuum step of a blank, which is the same stack with a layer of HfO₂, less this stack's.", "check_against_measurements": "This method missed its check: for six elements, differences between mean shifts were 0.32 V off, where 0.25 was allowed and predicting no change gives 0.44. That supports a large change's direction, and not its size. The other quantities are unchecked. No measured shift was compared for B. No measured shift was compared for Nb.", "limits": "There is no silicon channel, gate metal or fixed charge, and the layer was put at the interface by hand. The potentials have no explicit long-range electrostatics. PET-MAD's energies favour large dipoles more than r²SCAN's do, so it probably exaggerates differences between layers. The slab's free faces can set its gap. The melt's height is fixed by an assumed volume for each oxide, which the added thickness mostly repeats.", "note": "This is one small glass. Its step scatters from glass to glass by 0.6 to 1.2 V, depending on the layer, so only the mean of many is a prediction. A state's shares are as the DFT code divides it among the atoms, and another division would give other shares.", "zero_of_the_shifts": "The blank only adds HfO₂ to HfO₂, which should shift nothing, yet its vacuum step lies 0.26 ± 0.05 V from that of the stack with no layer, for an unknown cause. So the zero of these shifts is unsure by about that much, and those from the blank were mostly more negative than the measured ones. This layer's mean shift is negative from the blank and positive from the stack with no layer, so the calculation doesn't show which way it moves a threshold.", "threshold_shift_of_all_cells_V": {"mean": -0.247, "standard_error": 0.063, "cells": 122, "mean_from_the_stack_with_no_layer": 0.011}, "r2SCAN": {"vacuum_step_hafnia_less_silica_eV": -1.483, "slab_gap_eV": 3.622, "highest_filled_state_shares": {"O": 0.95, "Si": 0.0, "Hf": 0.04, "Nb": 0.0, "B": 0.0}, "lowest_empty_state_shares": {"O": 0.32, "Si": 0.0, "Hf": 0.04, "Nb": 0.64, "B": 0.0}, "threshold_shift_V": 0.735, "largest_force_left_eV_per_angstrom": 0.111, "dopants": {"B": {"effective_coordination_number": 2.99, "oxygen_bond_angstrom": 1.362, "share_of_its_oxygens_on_Si": 0.83, "share_of_its_oxygens_on_Hf": 0.17}, "Nb": {"effective_coordination_number": 4.28, "oxygen_bond_angstrom": 1.892, "share_of_its_oxygens_on_Si": 0.22, "share_of_its_oxygens_on_Hf": 0.7}}, "Si_O_Si_bridges": 43, "oxygens_on_one_Si": 10, "O_O_bonds": 0}, "structure_from_the_learned_potentials": {"cell_angstrom": [10.5, 10.5, 29.0], "elements": "O Si Si O Si Si O O O O O O O O Si Si O Si O O Si O Si O O O O O O O O O Si Si Si Si O Si O O O O O O O O O Si Si Si O O Si O Si Si Si O O Si O Si O O O O O O O O Si O O O O Hf O Hf Hf O O Hf O O Hf O O O O O O O O O Hf O O O O Hf Hf O Hf Hf Hf O O Hf O Hf O O Hf Hf Hf O Hf O Hf Hf O Hf O O O O O O O O O O O O Hf O O Hf O O Hf Hf O O O O O O Nb O O O O O Nb O Nb O O Nb Nb B O O B O O O O Nb", "tags": "00111101010010011110101010000111100000111001111110000100010111100000100121211221211121122222111212121221122221222221121211111112212111122221121211111111111111111111111111", "positions_angstrom": [[3.792, 8.636, 7.407], [7.759, 6.128, 5.674], [9.81, 1.164, 9.202], [5.805, 9.686, 12.039], [0.261, 8.617, 8.747], [2.402, 9.125, 10.752], [2.529, 9.743, 5.478], [4.116, 5.088, 9.601], [0.84, 8.974, 7.281], [9.726, 7.371, 8.718], [9.82, 1.981, 7.809], [0.315, 0.647, 5.789], [1.472, 8.235, 9.768], [5.934, 2.507, 5.383], [5.158, 8.145, 8.148], [5.843, 0.76, 11.808], [8.528, 3.395, 11.357], [3.194, 1.053, 8.821], [4.606, 1.303, 12.693], [5.305, 6.587, 7.766], [1.145, 9.763, 13.514], [7.894, 6.068, 7.285], [3.447, 4.632, 11.0], [7.062, 10.428, 5.337], [6.679, 3.202, 9.313], [6.581, 5.103, 5.225], [7.075, 1.338, 7.535], [5.059, 8.904, 5.1], [7.426, 7.683, 5.265], [5.341, 8.456, 9.684], [3.59, 8.318, 11.484], [5.839, 0.982, 10.206], [7.518, 4.15, 10.346], [0.003, 4.905, 5.812], [1.467, 10.311, 6.562], [2.9, 5.617, 5.607], [6.392, 8.9, 7.405], [5.436, 4.038, 5.691], [1.848, 4.405, 10.773], [3.789, 5.676, 12.189], [8.502, 1.118, 10.162], [0.161, 3.307, 5.659], [8.515, 2.015, 5.486], [6.48, 4.81, 11.4], [1.421, 9.642, 11.938], [9.791, 1.473, 12.562], [2.76, 2.372, 9.631], [8.53, 1.824, 11.644], [6.091, 1.752, 8.796], [7.073, 1.446, 5.917], [10.377, 5.223, 7.411], [4.625, 1.343, 8.115], [3.629, 8.592, 5.771], [8.538, 5.125, 9.54], [6.535, 8.962, 5.766], [9.963, 1.967, 6.189], [4.356, 5.309, 8.03], [0.232, 2.213, 10.005], [9.2, 5.596, 5.091], [1.555, 2.814, 10.614], [3.063, 10.334, 9.889], [5.209, 8.412, 11.293], [10.199, 10.095, 9.18], [1.372, 5.433, 5.139], [4.016, 4.548, 5.02], [2.956, 5.472, 7.232], [5.168, 4.098, 7.306], [2.117, 0.875, 7.636], [7.181, 2.181, 15.831], [3.246, 7.139, 5.199], [9.157, 5.873, 8.264], [7.21, 1.356, 12.431], [4.301, 7.527, 23.981], [8.734, 4.705, 15.224], [0.804, 10.341, 23.936], [6.24, 10.354, 19.893], [6.038, 8.721, 18.605], [0.803, 3.721, 22.446], [4.304, 8.973, 22.459], [2.356, 7.09, 19.534], [6.055, 5.136, 21.964], [2.475, 5.014, 19.545], [9.613, 7.094, 19.475], [2.685, 9.589, 18.349], [4.302, 3.72, 22.448], [0.767, 5.748, 18.076], [0.54, 6.304, 15.051], [6.055, 10.386, 21.974], [0.802, 5.087, 23.921], [7.8, 10.34, 23.935], [7.805, 5.088, 23.921], [2.553, 5.135, 21.965], [7.411, 9.869, 16.701], [4.6, 2.358, 16.503], [4.147, 7.961, 18.838], [7.8, 2.283, 23.977], [7.88, 4.021, 20.388], [7.8, 7.528, 23.979], [7.83, 1.108, 19.795], [6.052, 6.383, 23.551], [7.991, 8.09, 18.353], [4.301, 2.281, 23.979], [0.803, 8.975, 22.461], [10.339, 4.814, 16.383], [9.449, 5.072, 19.607], [2.553, 2.606, 22.163], [9.553, 7.86, 22.169], [7.803, 8.974, 22.46], [9.551, 10.387, 21.979], [6.149, 5.01, 19.815], [6.052, 7.86, 22.168], [2.552, 10.387, 21.976], [9.552, 6.382, 23.551], [9.551, 1.139, 23.56], [2.552, 6.382, 23.551], [0.867, 9.188, 20.358], [0.726, 7.886, 18.69], [0.803, 2.283, 23.975], [9.515, 0.157, 19.911], [6.052, 1.136, 23.558], [2.286, 9.132, 14.483], [7.195, 4.188, 16.228], [0.857, 1.177, 19.699], [6.152, 3.788, 18.221], [0.744, 4.21, 20.262], [10.245, 9.005, 13.926], [1.094, 8.545, 16.72], [9.552, 2.608, 22.165], [4.307, 10.339, 23.933], [2.366, 0.941, 16.328], [4.304, 5.086, 23.921], [2.846, 3.691, 18.042], [3.82, 1.293, 19.86], [4.537, 6.079, 19.111], [4.522, 2.672, 18.484], [9.553, 5.135, 21.963], [6.051, 2.607, 22.164], [7.801, 3.722, 22.446], [2.553, 7.861, 22.169], [4.274, 3.894, 20.284], [2.86, 3.09, 15.767], [2.552, 1.138, 23.558], [7.873, 9.135, 20.302], [0.803, 7.527, 23.98], [0.902, 3.337, 15.862], [4.686, 10.192, 15.696], [1.547, 2.229, 12.121], [8.888, 4.362, 17.773], [5.572, 5.698, 12.833], [4.954, 7.133, 14.14], [8.993, 7.407, 16.62], [3.415, 2.952, 13.89], [5.696, 0.895, 18.227], [3.417, 5.07, 15.749], [2.931, 9.773, 16.187], [1.064, 0.827, 13.894], [6.228, 0.689, 16.405], [4.136, 3.284, 11.609], [3.828, 7.836, 16.806], [10.362, 7.893, 15.479], [2.372, 0.167, 19.958], [4.004, 2.531, 12.766], [4.283, 9.27, 20.394], [7.382, 6.366, 19.183], [0.606, 1.582, 12.852], [6.243, 6.019, 16.646], [6.138, 7.248, 11.878], [5.998, 4.736, 14.395], [9.639, 9.418, 18.38], [4.664, 6.401, 15.789]]}, "structure_after_r2SCAN": {"cell_angstrom": [10.5, 10.5, 29.0], "elements": "O Si Si O Si Si O O O O O O O O Si Si O Si O O Si O Si O O O O O O O O O Si Si Si Si O Si O O O O O O O O O Si Si Si O O Si O Si Si Si O O Si O Si O O O O O O O O Si O O O O Hf O Hf Hf O O Hf O O Hf O O O O O O O O O Hf O O O O Hf Hf O Hf Hf Hf O O Hf O Hf O O Hf Hf Hf O Hf O Hf Hf O Hf O O O O O O O O O O O O Hf O O Hf O O Hf Hf O O O O O O Nb O O O O O Nb O Nb O O Nb Nb B O O B O O O O Nb", "tags": "00111101010010011110101010000111100000111001111110000100010111100000100121211221211121122222111212121221122221222221121211111112212111122221121211111111111111111111111111", "positions_angstrom": [[3.792, 8.636, 7.407], [7.759, 6.128, 5.674], [9.851, 1.171, 9.21], [5.852, 9.641, 12.027], [0.276, 8.613, 8.755], [2.46, 9.098, 10.735], [2.529, 9.743, 5.478], [4.144, 5.089, 9.609], [0.84, 8.974, 7.281], [9.726, 7.376, 8.721], [9.82, 1.981, 7.809], [0.315, 0.647, 5.789], [1.475, 8.221, 9.792], [5.934, 2.507, 5.383], [5.158, 8.145, 8.148], [5.884, 0.714, 11.785], [8.576, 3.363, 11.359], [3.202, 1.031, 8.817], [4.629, 1.252, 12.642], [5.305, 6.587, 7.766], [1.358, 9.781, 13.536], [7.894, 6.068, 7.285], [3.514, 4.625, 11.027], [7.062, 10.428, 5.337], [6.697, 3.177, 9.332], [6.581, 5.103, 5.225], [7.075, 1.338, 7.535], [5.059, 8.904, 5.1], [7.426, 7.683, 5.265], [5.38, 8.463, 9.671], [3.636, 8.251, 11.448], [5.885, 0.928, 10.185], [7.559, 4.116, 10.352], [0.003, 4.905, 5.812], [1.467, 10.311, 6.562], [2.9, 5.617, 5.607], [6.392, 8.9, 7.405], [5.436, 4.038, 5.691], [1.912, 4.4, 10.804], [3.892, 5.638, 12.234], [8.552, 1.093, 10.179], [0.161, 3.307, 5.659], [8.515, 2.015, 5.486], [6.532, 4.763, 11.42], [1.574, 9.706, 11.947], [9.828, 1.43, 12.594], [2.78, 2.32, 9.675], [8.579, 1.794, 11.66], [6.095, 1.738, 8.794], [7.073, 1.446, 5.917], [10.377, 5.223, 7.411], [4.625, 1.343, 8.115], [3.629, 8.592, 5.771], [8.559, 5.104, 9.538], [6.535, 8.962, 5.766], [9.963, 1.967, 6.189], [4.356, 5.309, 8.03], [0.269, 2.223, 10.014], [9.2, 5.596, 5.091], [1.591, 2.813, 10.648], [3.122, 10.273, 9.837], [5.256, 8.371, 11.272], [10.257, 10.105, 9.193], [1.372, 5.433, 5.139], [4.016, 4.548, 5.02], [2.956, 5.472, 7.232], [5.168, 4.098, 7.306], [2.117, 0.875, 7.636], [7.533, 2.176, 15.927], [3.246, 7.139, 5.199], [9.157, 5.873, 8.264], [7.237, 1.331, 12.424], [4.701, 7.546, 24.027], [9.111, 4.656, 15.268], [1.204, 10.36, 23.982], [6.651, 10.341, 19.941], [6.435, 8.694, 18.694], [1.203, 3.741, 22.492], [4.704, 8.992, 22.505], [2.752, 7.084, 19.552], [6.456, 5.156, 22.011], [2.874, 5.016, 19.6], [10.013, 7.098, 19.555], [3.109, 9.608, 18.35], [4.703, 3.74, 22.495], [1.132, 5.736, 18.126], [0.947, 6.24, 15.085], [6.455, 10.405, 22.021], [1.202, 5.106, 23.967], [8.201, 10.36, 23.982], [8.205, 5.107, 23.968], [2.954, 5.154, 22.012], [7.771, 9.854, 16.808], [4.945, 2.298, 16.572], [4.538, 7.96, 18.85], [8.201, 2.302, 24.023], [8.274, 4.029, 20.436], [8.201, 7.547, 24.026], [8.243, 1.084, 19.822], [6.452, 6.402, 23.597], [8.389, 8.089, 18.392], [4.701, 2.3, 24.026], [1.203, 8.994, 22.508], [10.714, 4.796, 16.434], [9.843, 5.082, 19.656], [2.954, 2.626, 22.21], [9.953, 7.879, 22.216], [8.203, 8.993, 22.506], [9.952, 10.406, 22.026], [6.548, 5.016, 19.861], [6.452, 7.879, 22.214], [2.952, 10.407, 22.023], [9.952, 6.401, 23.598], [9.951, 1.159, 23.606], [2.953, 6.402, 23.597], [1.277, 9.178, 20.396], [1.106, 7.868, 18.723], [1.203, 2.302, 24.022], [9.933, 0.146, 19.942], [6.452, 1.155, 23.604], [2.568, 9.203, 14.46], [7.6, 4.186, 16.325], [1.27, 1.156, 19.726], [6.522, 3.796, 18.267], [1.143, 4.22, 20.319], [10.534, 8.91, 13.961], [1.527, 8.491, 16.745], [9.952, 2.627, 22.212], [4.707, 10.358, 23.979], [2.712, 0.904, 16.307], [4.704, 5.106, 23.968], [3.214, 3.659, 18.122], [4.204, 1.302, 19.933], [4.944, 6.082, 19.128], [4.903, 2.667, 18.548], [9.954, 5.154, 22.01], [6.451, 2.627, 22.211], [8.202, 3.741, 22.493], [2.954, 7.88, 22.215], [4.678, 3.905, 20.333], [3.213, 3.056, 15.844], [2.953, 1.157, 23.605], [8.29, 9.13, 20.346], [1.203, 7.546, 24.026], [1.266, 3.293, 15.988], [5.065, 10.176, 15.724], [1.563, 2.259, 12.168], [9.251, 4.351, 17.822], [5.687, 5.697, 12.858], [5.14, 7.138, 14.146], [9.436, 7.362, 16.691], [3.616, 2.954, 13.924], [6.077, 0.891, 18.303], [3.834, 5.028, 15.899], [3.296, 9.743, 16.173], [1.128, 0.822, 13.93], [6.588, 0.674, 16.475], [4.189, 3.257, 11.595], [4.27, 7.824, 16.818], [10.776, 7.836, 15.511], [2.784, 0.142, 19.994], [4.098, 2.511, 12.757], [4.651, 9.268, 20.432], [7.8, 6.349, 19.212], [0.645, 1.564, 12.886], [6.707, 6.06, 16.66], [6.206, 7.204, 11.809], [6.222, 4.81, 14.449], [10.054, 9.399, 18.412], [5.087, 6.351, 15.816]]}, "run_times": ["melt and quench of 2 cells with the learned potential PET-MAD, 64 runs (170 atoms): 2,084 to 5,626 s each on 4 vCPUs (AMD EPYC, Intel Xeon).", "r²SCAN relaxation, 126 runs (170 atoms): 123 to 1,141 s each on 16 vCPUs (AMD EPYC, Intel Xeon).", "HSE06 single point, 4 runs (170 atoms): 560 to 1,243 s each on 16 vCPUs (Intel Xeon)."]}